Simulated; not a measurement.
{"material": "amorphous Hf₅₁Sc₄₉ oxide", "nominal_atomic_percent": {"Hf": 18.51, "O": 63.7, "Sc": 17.79}, "how_its_cells_were_made": "The learned potential PET-MAD-S 1.6 cooled 6 melts of about 101 atoms (starting temperature 3900 to 4400 K) at 86 to 97 K/ps, with its pressure corrected to DFT's, to 45% of their starting temperature, and then to 300 K in a few ps. VASP, in r²SCAN+rVV10 without spin, then relaxed each glass's atoms and volume at 0 K. Springs kept the hot anions from pairing. So fast a quench leaves more disorder than a real glass has, and the composition may really crystallise or unmix.", "cells": 6, "density": {"method": "The volume that VASP's r²SCAN+rVV10 gave after the learned potential's quench.", "known_error": "It was 4% from the measured density (root mean square) in 45 oxide glasses and dense films.", "g_per_cm3": 7.02}, "thermal_conductivity": {"method": "Calculated by the harmonic theory of Allen and Feldman, in r²SCAN+rVV10 without spin, by our plane-wave PAW DFT code. That relaxed each cell's atoms again at its volume, to 0.003 eV/Å, and found its force constants by perturbation theory, at 500 eV and Γ. They were interpolated to 4×4×4 wavevectors, with the long-ranged forces of the Born charges. A mode's diffusivity sums its couplings to the others by the heat flux, and we gave that sum's delta function a Gaussian's standard deviation of 1.1 to 1.2 meV, which is four spacings of the lower half of the modes. The modes have Bose–Einstein statistics, and the structure is frozen at every temperature. Anharmonicity, the long free paths of sound waves, any electrons' heat and a film's interfaces are left out.", "known_error": "It usually reads low, and it failed its check on films. For about 55 bulk oxide glasses at room temperature, it gave a median 0.8 of the measured value, and 0.65 to 1.1 for eight in ten. About a quarter of those were measured as diffusivities, which we multiplied by our own heat capacities. For 19 oxide and nitride films the median was 0.8 too, but that range was 0.5 to 1.6, and it predicted the changes between one laboratory's films no better than assuming none. In–Zn and In–Ga–Zn oxides read 0.45 to 0.75, and no oxide of Hf or Zr could be checked. Other temperatures are nearly unchecked, and the cold values can be much lower still, as Si₃N₄'s was at 100 K.", "numerical_tests": "In tests on three to fourteen oxide cells each, other k-points, a higher cutoff or HSE06 moved the value at 300 K by under 2%. Twice the atoms moved Al₂O₃'s by 2%, and SiO₂'s by −1 ± 8%. VASP's force constants, with our own sum, agreed within 3% in two cells.", "cautions": ["Some of these results are doubtful; see the notes after them."], "at_300_k_w_per_m_k": 0.93, "its_standard_error_over_the_cells": 0.02, "by_cell_at_300_k_w_per_m_k": {"1": 0.95, "2": 0.986, "3": 0.904, "4": 0.92, "5": 0.95, "6": 0.87}, "thermal_diffusivity_at_300_k_mm2_per_s": 0.359, "by_temperature_w_per_m_k": {"100 K": 0.424, "150 K": 0.615, "200 K": 0.758, "250 K": 0.859, "300 K": 0.93, "400 K": 1.02, "500 K": 1.06, "600 K": 1.09}, "notes_on_the_results": {"cautions": ["In cell 6, the Bragg reflections are near or over our limit for a glass, so there may be some crystalline order."]}}, "minimum_thermal_conductivity": {"method": "Cahill and Pohl's formula, for comparison, with the speeds of sound from Voigt's averages of VASP's r²SCAN+rVV10 elastic constants. For those a learned potential proposed how the ions follow a strain.", "known_error": "For about 75 oxides and nitrides, the value at 300 K was a median 1.0 times the measured one, and 0.7 to 1.6 for eight in ten. Such cells' Young's moduli average about a fifth under the measured ones, so the speeds are probably a tenth low.", "longitudinal_and_transverse_speeds_km_per_s": [5.44, 2.82], "at_300_k_w_per_m_k": 1.0, "at_high_temperature_w_per_m_k": 1.2}, "thermodynamics": {"method": "Our harmonic sums over the same r²SCAN+rVV10 modes of our DFT code, at constant volume.", "known_error": "They weren't checked against measurements. They leave out anharmonicity, expansion, the glass transition and the configurational entropy.", "heat_capacity_j_per_g_k": {"100 K": 0.143, "150 K": 0.224, "200 K": 0.288, "250 K": 0.335, "300 K": 0.369, "400 K": 0.412, "500 K": 0.436, "600 K": 0.45}, "vibrational_entropy_at_300_k_j_per_k_and_mole_of_atoms": 19.1, "zero_point_energy_mev_per_atom": 68.1}, "vibrations": {"method": "Our sums over the same harmonic r²SCAN+rVV10 modes and Allen–Feldman diffusivities of our DFT code, with the cells pooled. A participation ratio is 1 where all atoms share a mode's energy equally.", "known_error": "They weren't checked against measurements. In four cells of various glasses, VASP's wavenumbers agreed within about 5 cm⁻¹ (root mean square). So small a cell describes the lowest band poorly, and overstates a localised mode's participation ratio.", "columns": ["per cent of the modes", "their mean diffusivity in mm²/s", "per cent of the conductivity at 300 K", "their mean participation ratio at Γ", "per cent of the infrared intensity at Γ, by the Born charges of every cell"], "by_wavenumber_per_cm": {"0 to 50": [1.3, 1.016, 4.9, 0.2, 0.2], "50 to 100": [6.4, 0.528, 12.4, 0.21, 0.7], "100 to 150": [9.0, 0.388, 12.4, 0.24, 1.2], "150 to 200": [8.0, 0.359, 10.0, 0.33, 3.1], "200 to 250": [8.0, 0.351, 9.4, 0.38, 6.0], "250 to 300": [8.3, 0.352, 9.3, 0.4, 11.6], "300 to 350": [8.3, 0.342, 8.6, 0.4, 14.7], "350 to 400": [8.2, 0.331, 7.7, 0.41, 17.1], "400 to 450": [8.1, 0.328, 7.0, 0.39, 15.6], "450 to 500": [7.7, 0.305, 5.7, 0.38, 10.0], "500 to 550": [7.0, 0.287, 4.5, 0.35, 7.5], "550 to 600": [5.6, 0.273, 3.1, 0.31, 5.5], "600 to 650": [4.2, 0.249, 1.9, 0.29, 2.6], "650 to 700": [3.9, 0.258, 1.6, 0.29, 1.8], "700 to 750": [3.4, 0.231, 1.1, 0.23, 1.1], "750 to 800": [2.0, 0.124, 0.3, 0.11, 0.8], "800 to 850": [0.5, 0.048, 0.0, 0.04, 0.4], "850 to 900": [0.1, 0.029, 0.0, 0.02, 0.2]}}, "dielectric_response": {"method": "Perturbation theory in r²SCAN+rVV10 by our DFT code, on a shifted 2×2×2 mesh, with the ions' part from the harmonic modes at Γ. One soft mode can dominate that part in a cell, so these are medians over every cell.", "known_error": "These weren't themselves checked against measurements. In 356 oxide cells both constants were a median 2% above those of a method in VASP, whose static constant erred by about 25% against measured oxides. That one was 1.6 to 1.8 times too high for five of nine films with much La or Zr, and only 0.4 to 0.6 of the four highest measured constants, those of Nb₂O₅, SrTa₂O₆, LaLuO₃ and a bismuth borate.", "electronic_dielectric_constant": 4.39, "static_dielectric_constant": 20.5, "mean_born_charges_e": {"Hf": 4.92, "O": -2.49, "Sc": 3.78}}, "run_times": ["r²SCAN+rVV10 relaxation, perturbation theory with a field and Allen–Feldman sums in our DFT code, 6 runs (99 to 102 atoms): 687 to 889 s each on 16 vCPUs (AMD EPYC)."]}